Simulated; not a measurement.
{"formula": "Ba3Al2Ge4", "space_group": "C2/m", "property": "orbital make-up of the electronic states", "method": {"name": "r²SCAN, with Löwdin's projections of the states", "program": "our DFT code", "known_error": "In our tests on 61 crystals, our DFT code and VASP agreed within 0.05 eV on a centre and 1 point on a share nine times in ten, but another choice of orbitals often changes a share by 10 to 60% of itself, and typically moves a centre by 0.1 eV, or by 0.3 for an early metal's d and 0.7 for a metal's p."}, "notes": ["Our DFT code projects the states on free atoms' orbitals, made orthogonal by Löwdin's method, and our own script averages over energy, so counts and shares are approximate.", "A shell's centre is the mean energy of the middle 80% of its filled states, over all its element's atoms, and its marks are the means around their 10% and 90% points. Its count includes its share of the bonds, so a formally empty shell has one too.", "Energies are from the Fermi level, and states are counted down to −17 eV. A shell may have gaps between its marks, so its centre is a mean and needn't be a level. Weight in a distant band can pull a mark far out, and the centre too.", "Densities of states are of both spins, and are converged to about 5%, except beside narrow peaks and in dips. Those at the Fermi level are averaged over about 0.1 eV, so beside a steep edge they take in its tail.", "The rest of the states lies in shells that aren't named, such as most elements' outer s, or in no orbital, as between the atoms. Most metals' empty p shells aren't projected on, so their neighbours' counts and shares take in part of that weight.", "The empty d shell of Ba is projected on for the shares, and not for the counts.", "The d shell of Ba is wide enough to take in part of the neighbours' states, so its weight at the Fermi level can be too high.", "These states are calculated without spin–orbit coupling, which would split Ba 5p."], "caution": "The crystal's structure or ground state is in some doubt; see the notes after the results.", "structure": {"cell": {"a": 17.578, "b": 4.401, "c": 7.524, "beta": 114.8}, "sites": [["Ba", "2a", 0, 0, 0], ["Ba", "4i", 0.1502, 0, 0.5707], ["Al", "4i", 0.3284, 0, 0.0514], ["Ge", "4i", 0.2037, 0, 0.153], ["Ge", "4i", 0.4854, 0, 0.3302]], "relaxed_in": "r²SCAN", "starting_structure": "a calculated one from the Alexandria database"}, "values": {"filled_shells": {"Ba 5p": {"electrons_per_atom": 6.0, "centre_eV": -13.66, "lower_mark_eV": -13.9, "upper_mark_eV": -13.1}, "Al 3p": {"electrons_per_atom": 2.1, "centre_eV": -3.67, "lower_mark_eV": -9.5, "upper_mark_eV": -0.9}, "Ge 4s": {"electrons_per_atom": 1.5, "centre_eV": -7.95, "lower_mark_eV": -9.7, "upper_mark_eV": -3.8}, "Ge 4p": {"electrons_per_atom": 3.5, "centre_eV": -1.89, "lower_mark_eV": -5.6, "upper_mark_eV": -0.4}}, "states_at_the_fermi_level_per_eV_per_atom": 0.52, "mean_states_per_eV_per_atom_in_ranges_from_the_fermi_level": {"−1.5 to 0 eV": 0.61, "−0.3 to 0 eV": 0.54, "0 to 0.3 eV": 0.38, "0 to 1.5 eV": 0.26}, "shares_at_the_fermi_level_percent": {"Ge 4p": 66, "Ba 5d": 21, "Al 3p": 5, "Ge 4s": 1, "the rest": 6}, "states_at_the_fermi_level_per_eV_per_atom_of_its_element": {"Ba 5d": 0.33, "Al 3p": 0.12, "Ge 4s": 0.013, "Ge 4p": 0.78}}, "ground_state": {"method": "r²SCAN", "program": "our DFT code", "energy_above_hull_meV_per_atom": 49, "magnetic_order": "none"}, "notes_on_the_results": {"notes": ["Within 1.5 eV of the Fermi level the density of states, per eV and atom and averaged over about 0.1 eV, is highest (0.79) at −1.30 eV. It stays above half of that from −2.88 to +0.13 eV, which reaches beyond those 1.5 eV. Within 1.5 eV of the Fermi level it is lowest (0.098) at +0.95 eV.", "The remaining notes are on the crystal's structure and ground state.", "The crystal lies 49 meV per atom above another structure of this formula, one built by analogy with a form of Sr₃Al₂Ge₄, in space group C2/m too but with its atoms arranged differently."]}, "run_times": {"this_property": ["Our DFT code, r²SCAN single point with density of states, 2 runs (9 atoms, 405 k-points, 2,560-point k-mesh for the density of states): 70 s to 1.8 min each on 16 vCPUs.", "Of these, the runs added for the analysis of the shells (methods run: r²SCAN) used 29 vCPU-minutes.", "Of these, the runs added for the analysis of the Fermi level (methods run: r²SCAN) used 19 vCPU-minutes.", "A calculation may also rest on runs that weren't added for it."]}}